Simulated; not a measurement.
{"formula": "NaMnVO4", "space_group": "Pnma", "property": "lattice thermal conductivity", "of": {"temperature_K": 300}, "method": {"name": "the phonons' Boltzmann equation with three-phonon, four-phonon and isotope scattering but none by spins, and wave-like tunnelling between branches, on forces from r²SCAN+U", "program": "The DFT code, phono3py 4.13 and FourPhonon 1.3, with our own scripts for the force constants", "known_error": "In our tests near 300 K, some in PBEsol, crystals that were too anharmonic for this method or had imaginary modes came out at 0.3 to 4 times the measured value."}, "notes": ["An element's sites are numbered in the order in which the structure lists them.", "Wavevectors q are in the reciprocal axes of the conventional cell.", "The remaining notes are on the crystal's structure and ground state.", "In our tests on oxides of divalent Mn or Ni, the gap in r²SCAN with a U was mostly too narrow, by up to 1.8 eV.", "r²SCAN+U can choose the wrong magnetic order, or give one to a crystal that really has none."], "caution": "Some of these results are doubtful; see the notes after them.", "values": {"conductivity_W_per_m_K": null}, "structure": {"cell": {"a": 9.549, "b": 6.856, "c": 5.29}, "sites": [["Na", "4c", 0.1472, 0.25, 0.4859], ["Mn", "4a", 0, 0, 0], ["V", "4c", 0.3199, 0.25, 0.9801], ["O", "4c", 0.1375, 0.25, 0.9396], ["O", "4c", 0.3774, 0.25, 0.2911], ["O", "8d", 0.1149, 0.5535, 0.3265]], "relaxed_in": "r²SCAN+U (U = 1.7 eV on Mn and 1 eV on V)", "starting_structure": "a measured one from the Crystallography Open Database"}, "ground_state": {"method": "r²SCAN+U", "program": "dft", "energy_above_hull_meV_per_atom": 0, "magnetic_order": "antiferromagnetic"}, "notes_on_the_results": {"notes": ["The conductivity isn't settled, since at 300 K the calculated widths of its phonons are on average 14.1% of their frequencies, and we trust this perturbation theory only up to 8%. The fitted force constants give no imaginary phonon.", "The solution itself came to 1.20 W/(m K), as a mean over directions. That and the figures below may be far off, and count as no values. In our tests, crystals that were too anharmonic mostly came out at 0.4 to 0.9 times their measured conductivities, but CuI at 4 times. The force constants were fitted to the forces in 26 randomly displaced supercells, with Born charges found by perturbation theory with PBEsol+U, on the crystal as relaxed in that, with a U of 3.9 eV on Mn and 2.4 eV on V.", "By direction, the solution came to 1.18 W/(m K) along a, 1.32 along b and 1.11 along c.", "The forces are those of the antiferromagnetic state that was calculated, at 0 K. Its spins then have less symmetry than the crystal, so the fit averages the force constants over their domains, and misses the harmonic forces by 0.1%. Heat that the spins carry is left out, and so is their scattering of phonons. That scattering would lower the lattice's part, above all where the spins are disordered. In our test at 300 K, MnF₂, MnO and MnTe, and NiO and Fe₂O₃ with a U, came out at 0.7 to 1.4 times their measured conductivities, but Cr₂O₃ at 3.4 times.", "The heat capacity is 2.60 MJ/(m³ K). In displacements as large as classical thermal motion's, the cubic forces are 16% of the harmonic ones. The strongest bonds set that figure, which says little of a loosely held atom. Over all the modes, most of which carry little heat, the phonons' widths are on average 14.1% of their frequencies. Four-phonon collisions make 23% of the scattering of those that carry the heat.", "Half of the heat is carried by phonons below 112 cm⁻¹, and nine tenths below 417, in a spectrum that reaches 918 and whose widest gap runs from 445 to 721. Half is carried by free paths of over 0.99 nm, in modes that hold 3.8% of the heat capacity. Half is carried by phonons that are faster than 2.0 km/s, and half by those that live longer than 0.51 ps. These medians follow whichever modes still carry the heat, so more scattering can raise them.", "By frequency, in steps of 100 cm⁻¹ from zero, the shares of the heat are 47, 21, 17, 4, 2, 0, 0 and 6%, with 4% above 800. By branch, counted from the lowest at each wavevector, the first 6 carry 6, 20, 12, 2, 2 and 1%, and the other 78 together 56%.", "These are the 8 modes with the largest shares of the heat on this mesh of 175 wavevectors, each with its number of equivalent wavevectors, its frequency, speed and lifetime, and their joint share: branch 3 at q = (1/5, 0, 0), ×2, 45 cm⁻¹, 6.3 km/s, 5.8 ps, 8.4%; branch 2 at q = (0, 1/5, 1/7), ×4, 44 cm⁻¹, 3.1 km/s, 5.1 ps, 4.5%; branch 2 at q = (1/5, 0, 1/7), ×4, 39 cm⁻¹, 3.2 km/s, 3.9 ps, 3.4%; branch 2 at q = (1/5, 1/5, 0), ×4, 41 cm⁻¹, 3.2 km/s, 3.1 ps, 3.0%; branch 2 at q = (1/5, 0, 0), ×2, 22 cm⁻¹, 3.0 km/s, 6.6 ps, 2.2%; branch 2 at q = (0, 0, 1/7), ×2, 31 cm⁻¹, 3.4 km/s, 3.0 ps, 1.8%; branch 1 at q = (1/5, 0, 0), ×2, 21 cm⁻¹, 2.9 km/s, 4.7 ps, 1.5%; branch 2 at q = (0, 1/5, 0), ×2, 29 cm⁻¹, 2.9 km/s, 2.6 ps, 1.4%. The modes nearest Γ also stand for the longer waves that the mesh misses, so their shares, and those of the lowest frequencies, depend on the mesh. The four-phonon rates are sampled at random, so the lifetime and share of a mode that is scattered mostly that way can be far off.", "It would be 17% higher without four-phonon scattering, the same with one isotope of each element, and the same by relaxation times, which treat every collision as resisting the flow. Tunnelling between modes gives 58% of it, or 0.70 W/(m K), which is left out of the shares of the heat above. Our own correction for the longest sound waves, which phono3py's mesh samples poorly, gives 4% of the conductivity. In grains of 100 nm, whose walls scatter every phonon, it is 1.17 W/(m K), or 98% as much. That includes 0.70 W/(m K) of tunnelling, which was calculated again with the walls' scattering added to the modes' widths. Of the heat in those grains, tunnelling aside, half is carried below 127 cm⁻¹ and nine tenths below 431, and the lowest three branches carry 35%. With tunnelling, the conductivity within such a grain is 1.12 W/(m K) along a, 1.30 along b and 1.09 along c. Tunnelling isn't calculated again for the mean values without four-phonon scattering and with one isotope of each element, but is held at 0.70 W/(m K).", "By the fitted force constants, the lowest optical mode at Γ is 59 cm⁻¹, with 93% of its kinetic energy on Mn; and the lowest mode of the waves that double the cell, at q = (0, 0, 1/2), is 19 cm⁻¹, with 54% of its kinetic energy on Mn, 24% on O (18% on O3), 12% on Na and 10% on V. Under 40 cm⁻¹ the fit can be off by tens of cm⁻¹, and can hide a weak instability. A mode can be low because its atoms are heavy, so these shares needn't show which atom is held most loosely.", "At 300 K its phonons are strongly damped. Heat then also shifts their frequencies, which is left out, and can change the value by a third or more.", "A separate calculation of its harmonic spectrum, by frozen waves, found no imaginary mode at its own wavevectors."]}, "run_times": {"this_property": ["Drawing of randomly displaced supercells: 4 s on 4 vCPUs (AMD EPYC).", "r²SCAN+U single point, 30 runs (spin-polarised): from 24 s (168 atoms, 2 k-points) to 4.3 min (280 atoms, 4 k-points) on 16 vCPUs (AMD EPYC), summing to 39 min.", "PBEsol+U single point, 2 runs (56 atoms, spin-polarised): 18 s (16 k-points) and 58 s (60 k-points) on 16 vCPUs (AMD EPYC).", "PBEsol+U relaxation (56 atoms, 16 k-points, spin-polarised, 5 steps): 43 s on 16 vCPUs (AMD EPYC).", "PBEsol+U single point with band energies, 3 runs (56 atoms, 60 k-points, spin-polarised): from 74 s (bands at 21 k-points) to 1.8 min (bands at 41 k-points) on 16 vCPUs (AMD EPYC), summing to 4.3 min.", "PBEsol+U DFPT permittivity and Born charges with their ground state (56 atoms, 24 k-points, further k-points of its own for the field's response, spin-polarised): 2.4 min on 16 vCPUs (AMD EPYC).", "phono3py and FourPhonon, phonon Boltzmann transport with three-phonon scattering and randomly sampled four-phonon processes, after a fit of force constants to given forces (28 atoms, 175 three-phonon q-points): 5.0 min on 16 vCPUs (Intel Xeon).", "Together these used 14 vCPU-hours."]}}